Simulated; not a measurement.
{"formula": "C7H8N2O4", "space_group": "P-1", "property": "orbital make-up of the electronic states", "method": {"name": "r²SCAN+rVV10, with Löwdin's projections of the states", "program": "our DFT code", "known_error": "In our tests on 61 crystals, our DFT code and VASP agreed within 0.05 eV on a centre and 1 point on a share nine times in ten, but another choice of orbitals often changes a share by 10 to 60% of itself, and typically moves a centre by 0.1 eV, or by 0.3 for an early metal's d and 0.7 for a metal's p."}, "notes": ["Our DFT code projects the states on free atoms' orbitals, made orthogonal by Löwdin's method, and our own script averages over energy, so counts and shares are approximate.", "A shell's centre is the mean energy of the middle 80% of its filled states, over all its element's atoms, and its marks are the means around their 10% and 90% points. Its count includes its share of the bonds, so a formally empty shell has one too.", "Energies are from the valence-band top, and states are counted down to −12 eV. A shell may have gaps between its marks, so its centre is a mean and needn't be a level. Weight in a distant band can pull a mark far out, and the centre too.", "The shares of the highest filled and the lowest empty state are means over any states that are degenerate with them. Those within 0.3 eV can differ, since a flatter band nearby can outweigh that state.", "The rest of the states lies in shells that aren't named, such as most elements' outer s, or in no orbital, as between the atoms.", "The remaining notes are on the crystal's structure and ground state.", "In a crystal of molecules, the gap in r²SCAN+rVV10 was typically 35 to 45% narrower than by G₀W₀ in our tests."], "caution": "Some of these results are doubtful; see the notes after them.", "structure": {"cell": {"a": 7.432, "b": 7.397, "c": 8.222, "alpha": 71.98, "beta": 82.66, "gamma": 65.68}, "sites": [["C", "2i", 0.0716, 0.3731, 0.298], ["C", "2i", 0.1267, 0.6169, 0.7253], ["C", "2i", 0.166, 0.2843, 0.4476], ["C", "2i", 0.1857, 0.0948, 0.0236], ["C", "2i", 0.1902, 0.9418, 0.1691], ["C", "2i", 0.3665, 0.271, 0.4719], ["C", "2i", 0.3873, 0.7973, 0.9804], ["H", "2i", 0.0978, 0.2149, 0.5601], ["H", "2i", 0.1387, 0.4405, 0.1835], ["H", "2i", 0.1102, 0.2602, -0.0063], ["H", "2i", 0.1229, 0.9463, 0.2924], ["H", "2i", 0.3474, 0.6785, 0.6119], ["H", "2i", 0.3502, 0.0744, 0.7863], ["H", "2i", 0.3572, 0.6127, 0.2244], ["H", "2i", 0.4898, 0.6857, 0.9192], ["O", "2i", 0.2062, 0.5388, 0.8663], ["O", "2i", 0.2066, 0.6985, 0.5852], ["O", "2i", 0.4452, 0.1755, 0.6156], ["O", "2i", 0.449, 0.3572, 0.3442], ["N", "2i", 0.3096, 1.0005, 0.9082], ["N", "2i", 0.3162, 0.7586, 0.1384]], "relaxed_in": "r²SCAN+rVV10", "starting_structure": "a measured one from the Crystallography Open Database"}, "values": {"filled_shells": {"C 2p": {"electrons_per_atom": 2.5, "centre_eV": -5.08, "lower_mark_eV": -9.7, "upper_mark_eV": -0.7}, "H 1s": {"electrons_per_atom": 0.6, "centre_eV": -6.8, "lower_mark_eV": -10.5, "upper_mark_eV": -3.9}, "O 2p": {"electrons_per_atom": 4.7, "centre_eV": -3.14, "lower_mark_eV": -7.5, "upper_mark_eV": -0.6}, "N 2p": {"electrons_per_atom": 3.6, "centre_eV": -6.06, "lower_mark_eV": -10.7, "upper_mark_eV": -2.1}}, "shares_within_0.3_eV_of_the_valence_band_top_percent": {"C 2p": 64, "O 2p": 31, "N 2p": 3, "the rest": 2}, "shares_within_0.3_eV_of_the_conduction_band_bottom_percent": {"C 2p": 68, "O 2p": 27, "the rest": 4}, "shares_of_the_highest_filled_state_percent": {"C 2p": 77, "O 2p": 18, "N 2p": 4, "the rest": 1}, "shares_of_the_lowest_empty_state_percent": {"C 2p": 68, "O 2p": 26, "H 1s": 1, "the rest": 5}}, "ground_state": {"method": "r²SCAN+rVV10", "program": "our DFT code", "energy_above_hull_meV_per_atom": 203, "magnetic_order": "none"}, "notes_on_the_results": {"notes": ["What a shell has below the lowest energy that is counted, as in the 2s bands of N, O and F, is left out, so its count can be short. That limit may run through a band here, so the marks and centres of H 1s and N 2p may depend on it.", "The remaining notes are on the crystal's structure and ground state.", "Its volume ends 7% smaller than in the measured structure from which it began. The calculation leaves out thermal and zero-point expansion."]}, "run_times": {"this_property": ["Our DFT code, r²SCAN+rVV10 single point with density of states (42 atoms, 4×4×4 k-mesh, 504-point k-mesh for the density of states): 51 s on 16 vCPUs (AMD EPYC)."]}}